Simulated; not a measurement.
{"formula": "KZn4P3", "space_group": "R-3m", "property": "point defect", "of": {"defect": "interstitial H"}, "method": {"name": "DD-RSH-CAM supercell at one k-point, with the atoms held where r²SCAN left them after a search in PBEsol, and corrected for its size", "program": "VASP 6.6.1, with our DFT code for the band gap and the permittivities, and pydefect 0.10.1 for the correction", "known_error": "Hydrogen's levels were 0.13 eV from measured ones on average in eight semiconductors."}, "notes": ["Charges from +1 to −1 were calculated, in a supercell of 56 atoms whose images lie 10.6 Å apart. There, at one mean-value k-point, away from Γ, VASP relaxed 13 defect structures with PBEsol, and then, with r²SCAN, the best at each charge that the defect held. A relaxation stops, often at its first step in the second functional, once it is predicted to gain under 4 meV more in the first or 8 meV in the second, and that gain is counted. One that runs out of steps may have up to 50 meV left. The size correction (after Kumagai and Oba) uses a static permittivity of 18 to 29 by axis.", "Only its likeliest places were calculated, so a lower one may have been missed. Only the nearest neighbours are listed, so longer bonds may be left out."], "caution": "The crystal's structure or ground state is in some doubt; see the notes after the results.", "structure": {"cell": {"a": 4.015, "c": 34.23}, "sites": [["K", "3a", 0, 0, 0], ["Zn", "6c", 0, 0, 0.1964], ["Zn", "6c", 0, 0, 0.4134], ["P", "3b", 0, 0, 0.5], ["P", "6c", 0, 0, 0.265]], "relaxed_in": "r²SCAN", "starting_structure": "a measured one from the Crystallography Open Database"}, "values": {"host_band_gap_eV": 1.41, "stable_charges": [1, -1], "transition_levels": [{"charges": "+1/-1", "above_valence_band_eV": 1.07, "below_conduction_band_eV": 0.35}]}, "ground_state": {"method": "r²SCAN", "program": "our DFT code", "energy_above_hull_meV_per_atom": 0, "magnetic_order": "none"}, "notes_on_the_results": {"notes": ["VASP then ran DD-RSH-CAM on two of the defect's structures and on the perfect cell, with the atoms held. Those are the states that were stable in r²SCAN or might become so, and the hybrid hasn't tested any other charge. The valence-band top is the perfect cell's highest level, moved by r²SCAN's step from its k-point to the true top, and the gap of 1.4 eV is DD-RSH-CAM's by our DFT code. DD-RSH-CAM's share of exact exchange falls from 100% at short range to 11% at long range, which is the inverse of the crystal's electronic permittivity, and is half way between at 0.4 Å.", "As the Fermi level rises through the gap, the defect's charge goes from +1 to −1. (+1/−1) lies 1.07 eV above the valence-band top and 0.35 eV below the conduction-band bottom. It takes more than one electron at once (negative U), and there the charge 0 lies 0.34 eV higher by a hydrogen-like estimate.", "Counting from the valence-band top, the study from r²SCAN's energies, in HSE06's gap of 1.2 eV, has (+1/−1) at 0.75 eV. That puts (+1/−1) 0.45 eV below HSE06's conduction-band bottom.", "At a charge of +1, it has 1 P at 1.44 Å, and one Zn atom has moved 0.7 Å away from it. At a charge of −1, it has 2 Zn at 1.67 Å.", "The remaining notes are on the crystal's structure and ground state.", "Learned potentials relaxed some other structures of this formula and put them higher, and DFT didn't calculate them, so one may still be lower.", "At its size, the gap in r²SCAN is typically 20 to 40% too narrow, by our tests, and can be under half the real one."]}, "run_times": {"this_property": ["Our DFT code, r²SCAN DFPT permittivity and Born charges with their ground state (8 atoms, 169 k-points, 512-point k-mesh for the density and further k-points of its own for the field's response): 44 s on 16 vCPUs (AMD EPYC).", "Our DFT code, RPA@r²SCAN dielectric matrix at one q-point with its ground state (8 atoms, 4 k-points, 665 empty bands, 150 eV screening cutoff): 12 s on 16 vCPUs (Intel Xeon).", "Our DFT code, DD-RSH-CAM single point (8 atoms, 98 k-points): 33 s on 16 vCPUs (Intel Xeon).", "Our DFT code, DD-RSH-CAM's screened stand-in single point with band energies (8 atoms, 98 k-points, bands at 1 k-point): 22 s on 16 vCPUs (AMD EPYC).", "Our DFT code, r²SCAN single point (8 atoms, 100 k-points): 7 s on 4 vCPUs (Intel Xeon).", "Our DFT code, HSE06 single point with band energies (8 atoms, 98 k-points, bands at 1 k-point): 18 s on 16 vCPUs (AMD EPYC).", "Our DFT code, r²SCAN single point with band energies (8 atoms, 98 k-points, bands at 4 k-points): 7 s on 4 vCPUs (Intel Xeon).", "Our DFT code, r²SCAN DFPT Γ-point phonons, permittivity and Born charges with their ground state (8 atoms, 169 k-points, 512-point k-mesh for the density and further k-points of its own for the field's response): 2.1 min on 16 vCPUs (Intel Xeon).", "pydefect, finite-size charge corrections, 15 runs: 2 to 3 s each on 4 vCPUs, summing to 34 s.", "Its runs, timed or not, include those on the perfect crystal, and the semilocal search for the defect's structures."]}}